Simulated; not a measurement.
{"formula": "CoFe2(PO4)3", "space_group": "R-3c", "property": "dielectric response", "method": {"name": "r²SCAN+U (U = 2.3 eV on Co and 2.5 eV on Fe) finite displacements for the vibrations and the Born charges, by forces and Berry phases, and HSE06 perturbation theory for the electronic permittivity, at 0 K, in its magnetic order and averaged over that order's domains", "program": "dft", "known_error": "In our tests of this method on magnetic insulators in which HSE06 gave a value, most of them with a U, the electronic permittivity was typically 5% from the measured one (12 crystals, whose mean errors reached 10%), and the static one typically 7% (15, many measured at room temperature, whose mean errors reached 21%)."}, "notes": ["Perturbation theory here doesn't take r²SCAN with spin, so the electronic permittivity is HSE06's, on the same structure.", "The indices and the reflectance, at normal incidence, hold well below the gap and above the vibrations, and the polarisability is by Clausius and Mossotti's relation. A single permittivity is a mean over directions, and the single index and the reflectance follow from the mean electronic permittivity. The principal indices are listed lowest first, and the birefringence is their spread.", "Tensors have x along a and y in the plane of a and b, and a Born tensor is that of the atom at its site's listed position, with a row for each direction of the field. An element's sites are numbered in the structure's order.", "The listed frequencies are harmonic, at Γ and transverse, with each degenerate set given once. Stability away from Γ wasn't calculated.", "The remaining notes are on the crystal's structure and ground state.", "In our tests on oxides, the gap in r²SCAN with a U missed measured ones by 0.5 eV on average, and was about as often too wide as too narrow.", "r²SCAN+U can choose the wrong magnetic order, or give one to a crystal that really has none."], "caution": "Some of these results are doubtful; see the notes after them.", "structure": {"cell": {"a": 8.566, "c": 20.042}, "sites": [["Co", "6b", 0, 0, 0], ["Fe", "12c", 0, 0, 0.1457], ["P", "18e", 0.2983, 0, 0.25], ["O", "36f", 0.0099, 0.177, 0.9285], ["O", "36f", 0.0128, 0.2053, 0.3121]], "relaxed_in": "r²SCAN+U (U = 2.3 eV on Co and 2.5 eV on Fe)", "starting_structure": "a calculated one from the Alexandria database"}, "values": {"static_permittivity": 12.8, "electronic_permittivity": 4.14, "ionic_permittivity": 8.7, "refractive_index": 2.03, "principal_refractive_indices": [1.995, 1.995, 2.11], "birefringence": 0.115, "reflectance_below_the_gap": 0.116, "electronic_polarisability_Å3_per_formula_unit": 25.9, "static_permittivity_tensor": [[11.9, 0, 0], [0, 11.9, 0], [0, 0, 14.7]], "electronic_permittivity_tensor": [[3.98, 0, 0], [0, 3.98, 0], [0, 0, 4.45]], "born_charges_e": [{"site": "Co", "mean": 4.16, "tensor": [[3.35, -0.15, 0], [0.15, 3.35, 0], [0, 0, 5.78]]}, {"site": "Fe", "mean": 3.98, "tensor": [[3.83, 0.08, 0], [-0.08, 3.83, 0], [0, 0, 4.28]]}, {"site": "P", "mean": 4.93, "tensor": [[5.29, 0, 0], [0, 5.49, 0.45], [0, 1.46, 4.03]]}, {"site": "O1", "mean": -2.31, "tensor": [[-1.62, 1.12, -0.38], [0.96, -3.22, 0.57], [-0.47, 0.71, -2.09]]}, {"site": "O2", "mean": -2.18, "tensor": [[-1.72, 0.82, -0.75], [0.7, -2.5, 1.21], [-0.52, 1.25, -2.32]]}], "infrared_active_frequencies_cm-1": [89, 144, 146, 151, 173, 187, 203, 226, 231, 267, 273, 335, 345, 348, 380, 453, 524, 534, 537, 619, 640, 883, 930, 941, 1075, 1098, 1173], "permittivity_that_each_adds": [0.08, 0.09, 0.09, 0.06, 0.84, 1.63, 0.14, 0.18, 0.04, 0.23, 1.03, 0.7, 0.56, 0.91, 0.46, 0.03, 0.06, 0.01, 0.03, 0.17, 0.01, 0.58, 0.24, 0.01, 0.29, 0.0, 0.23], "other_optical_frequencies_cm-1": [61, 107, 121, 134, 170, 175, 179, 185, 213, 236, 241, 263, 267, 269, 289, 292, 305, 333, 347, 375, 413, 423, 434, 449, 467, 474, 519, 530, 537, 546, 547, 598, 658, 869, 932, 985, 989, 1013, 1048, 1094, 1097, 1144, 1193], "highest_polar_longitudinal_frequency_cm-1": 1275}, "ground_state": {"method": "r²SCAN+U", "program": "dft", "energy_above_hull_meV_per_atom": 60, "magnetic_order": "antiferromagnetic", "kind_of_order_is_decided_in_this_method": false}, "notes_on_the_results": {"notes": ["Of the 8.70 that the ions add to the mean permittivity, 1.63 comes from the vibration at 187 cm⁻¹ (kinetic energy 52% O, 29% Co and 11% Fe), 1.03 from that at 273 cm⁻¹ (73% O and 13% Co) and 0.91 from that at 348 cm⁻¹ (62% O and 35% Fe). The lowest vibration that adds 0.1 or more is at 173 cm⁻¹ (61% Co and 34% O), and adds 0.84. The polar vibrations' mean frequency, weighted by what each adds and taken over inverse squares, is 253 cm⁻¹. That leaves out those under 144 cm⁻¹, which together add only 0.08.", "The lowest optical vibration's kinetic energy is 86% O and 10% P, and the highest one's 64% O and 36% P.", "Where the gap without exact exchange is narrow or closed, as it is here, HSE06's electronic permittivity can be far off.", "The structure's symmetry forbids piezoelectricity.", "A comparison in PBEsol, with a U of 3.32 eV on Co and 3.5 eV on Fe, on the crystal relaxed again, gave no result. In PBEsol+U the crystal has no gap, so it screens a steady field completely. That relaxation, and any run in PBEsol with phonons or Berry phases, count in this record's times, but not in its values.", "The remaining notes are on the crystal's structure and ground state.", "The magnetic order is undecided, since the runs disagree on how the lowest states rank.", "Against the structure on which the magnetic orders were first compared, the lowest one's relaxation strains the crystal by up to 2.2% and shifts atoms by up to 0.09 Å."]}, "run_times": {"this_property": ["r²SCAN+U finite-difference Γ-point phonons with their ground state (36 atoms, 105 k-points, spin-polarised): 4.8 h on 16 vCPUs (Intel Xeon).", "r²SCAN+U single point with Berry-phase polarisation, 55 runs (36 atoms, 5×5×5 k-mesh, spin-polarised): 72 s to 9.2 min each on 16 vCPUs, summing to 3.7 h.", "HSE06 single point (36 atoms, 24 k-points, spin-polarised): 33 min on 16 vCPUs (Intel Xeon).", "HSE06 DFPT permittivity and Born charges with their ground state (36 atoms, 24 k-points, further k-points of its own for the field's response, spin-polarised): 26 min on 32 vCPUs (Intel Xeon).", "PBEsol+U single point, 2 runs (36 atoms, 24 k-points, spin-polarised): 32 to 91 s each on 16 vCPUs (Intel Xeon).", "PBEsol+U search for the lowest filling of the orbitals (36 atoms, 6 k-points, spin-polarised, light settings): 2.4 min on 4 vCPUs (Intel Xeon).", "PBEsol+U relaxation, 3 runs (36 atoms, spin-polarised): from 64 s (48 k-points, 13 steps) to 14 min (6×6×6 k-mesh, 15 steps) on 16 vCPUs, summing to 21 min.", "PBEsol+U single point with band energies (36 atoms, 6×6×6 k-mesh, bands at 260 k-points, spin-polarised): 3.8 min on 16 vCPUs (Intel Xeon).", "Together these used 166 vCPU-hours."]}}